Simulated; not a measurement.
{"formula": "Y6Ni2Zn", "space_group": "Immm", "property": "Bader charges", "method": {"name": "r²SCAN, with Bader's analysis of the density", "program": "our DFT code", "known_error": "In our tests on over 100 crystals, our DFT code's and VASP's mean charges of an element differed by 0.01 e in the median, and by about 0.3 e at most, in perchlorates, where our DFT code's match a calculation with all the electrons."}, "notes": ["Sites are numbered by element in the order of the structure's list, and are given only where an element's atoms differ by 0.05 e or more.", "A Bader charge is not an oxidation state: in a salt it's usually smaller, and in an alloy it also counts how the atoms share the space.", "Our own script averages the atoms' charges, and gives any maximum of the density on a bond between two like atoms of a non-metal or metalloid to those atoms.", "Electrons between the atoms, as in an electride, count as an atom's unless the density has a maximum there."], "values": {"mean_charges_e": {"Y": 1.05, "Ni": -2.02, "Zn": -2.27}, "charges_of_unlike_sites_e": {"Y1": 0.76, "Y2": 1.2, "Y3": 1.2, "Ni1": -2.06, "Ni2": -1.99, "Zn1": -2.39, "Zn2": -2.14}, "mean_basin_volumes_Å3": {"Y": 21.9, "Ni": 27.1, "Zn": 37.2}}, "structure": {"cell": {"a": 9.353, "b": 9.649, "c": 9.862}, "sites": [["Y", "8l", 0, 0.3076, 0.2386], ["Y", "8m", 0.1918, 0, 0.1731], ["Y", "8n", 0.2796, 0.3215, 0], ["Ni", "4g", 0, 0.1533, 0], ["Ni", "4i", 0, 0, 0.3835], ["Zn", "2b", 0, 0.5, 0.5], ["Zn", "2d", 0.5, 0, 0.5]], "relaxed_in": "r²SCAN", "starting_structure": "a calculated one from the Alexandria database"}, "ground_state": {"method": "r²SCAN", "program": "our DFT code", "energy_above_hull_meV_per_atom": 3, "magnetic_order": "none"}, "run_times": {"this_property": ["Our DFT code, r²SCAN single point with Bader charges (18 atoms, 6×6×6 k-mesh): 30 s on 16 vCPUs (AMD EPYC)."]}}